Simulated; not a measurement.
{"formula": "K3ZrS3", "space_group": "C2/m", "property": "refractive index and optical absorption", "method": {"name": "r²SCAN+rVV10 by independent particles, moved to HSE06's gap, without excitons, local fields, phonons or spin–orbit coupling", "program": "dft", "known_error": "In our tests on 54 crystals with direct gaps over 1.2 eV, it missed the refractive index measured below the gap by 3% on average, while Abbe numbers were about a quarter too high, and absorption near the edge was often only half the measured."}, "notes": ["Coordinates of k are in the reciprocal axes of the conventional cell."], "caution": "Some of these results are doubtful; see the notes after them.", "values": {"refractive_index_at_long_wavelengths": 2.19, "electronic_permittivity": 4.85, "refractive_index_at_589_nm": 1.98, "refractive_index_at_589_nm_by_polarisation": {"at 15° from a": 1.53, "along b": 2.06, "at 27° from c": 2.37}, "birefringence_at_long_wavelengths": 0.482, "birefringence_at_589_nm": 0.84, "abbe_number": null, "onset_of_direct_absorption_at_1_per_μm_eV": 1.18, "onset_above_band_gap_eV": 0.25, "onset_of_direct_absorption_at_10_per_μm_eV": 1.53, "direct_absorption_at_589_nm_per_μm": 3.5, "efficiency_of_an_ideal_solar_cell_0.5_μm_thick_by_direct_absorption_percent": 23.8}, "structure": {"cell": {"a": 8.619, "b": 13.035, "c": 7.673, "beta": 101.61}, "sites": [["K", "4g", 0, 0.1722, 0], ["K", "4h", 0, 0.2635, 0.5], ["K", "4i", 0.3889, 0, 0.1425], ["Zr", "4i", 0.1697, 0, 0.6381], ["S", "4i", 0.1027, 0, 0.3034], ["S", "8j", 0.1993, 0.348, 0.2232]], "relaxed_in": "r²SCAN+rVV10", "starting_structure": "a guess, made by putting other elements into a known structure and scaling its cell"}, "ground_state": {"method": "r²SCAN+rVV10", "program": "dft", "energy_above_hull_meV_per_atom": 56, "magnetic_order": "none"}, "notes_on_the_results": {"notes": ["Every transition is moved up by 0.35 eV, which makes the least direct gap 1.15 eV, as in HSE06. The band gap in HSE06 is 0.93 eV, and without phonons nothing is absorbed between the two.", "The transition across r²SCAN+rVV10's least direct gap, at a point near k = (0.12, 0, 0.03), is weak: its Kane energy 2|p|²/m is 0.06 eV, as a mean over polarisations. No transition at that point up to 3.0 eV higher has a mean Kane energy of 1 eV.", "Some polarisation reaches 1 per μm at 1.15 eV, and at 1.67 eV all of them do, a spread of 0.52 eV. The first polarisation lies nearly perpendicular to the bc plane and the last along b, 90° apart.", "Up to 8 eV, the mean ε₂, smoothed by 0.1 eV, has 5 peaks, of which the lowest in energy and the most prominent are 3.4 at 1.6 eV, 2.7 at 3.5 eV, 5.8 at 5.5 eV and 4.3 at 6.6 eV.", "Light of 589 nm lies above the direct gap, so the index there is the real part of a complex one, which we haven't tested and which can change fast with the wavelength. The mean index rises by 0.2943 from 656 to 486 nm, for an Abbe number of 3.4, which doesn't count, since the crystal absorbs at or near those wavelengths.", "The mean indices, the absorption, its onsets and the efficiency are from n and k averaged over the three principal polarisations, whose permittivities are the eigenvalues of the complex tensor. The electronic permittivity is the mean of those eigenvalues in the static limit, and so needn't be the mean index squared. At 589 nm the three polarisations have indices of 1.53, 2.06 and 2.37, and coefficients 4πk/λ of 9.0, 0.36 and 1.2 per μm. The onsets that are given for single polarisations are for linear ones, which needn't be these. Where the polarisations differ much, a real film or powder can be far from their mean, depending on its grains' size and orientation.", "Sunlight (AM1.5G) offers 51.8 mA/cm² above the band gap of 0.93 eV, of which a film 500 nm thick on a mirror, with no reflection at its front, absorbs 40.7 by direct transitions. With only the radiative loss of a perfect absorber with that gap, a film's efficiency would be 23.8%.", "The onsets share the error of HSE06's gap. In our tests on 27 semiconductors to which it gave under 1 eV, HSE06 missed the measured gap by 0.2 eV on average.", "The remaining notes are on the crystal's structure and ground state.", "At its size, the gap in r²SCAN+rVV10 is typically 20 to 40% too narrow, by our tests, and can be under half the real one."]}, "run_times": {"this_property": ["HSE06 single point with band energies (14 atoms, 36 k-points, bands at 5 k-points): 24 s on 32 vCPUs (Intel Xeon).", "r²SCAN+rVV10 single point with independent-particle optics (14 atoms, 96 k-points, 48-point k-mesh for the optics, 141 bands, k·p interpolation between the k-points): 46 s on 16 vCPUs (Intel Xeon).", "r²SCAN+rVV10 single point with independent-particle optics (14 atoms, 96 k-points, 1 k-point for the optics, 33 empty bands): 10 s on 16 vCPUs (AMD EPYC).", "Together these used 28 vCPU-minutes."]}}